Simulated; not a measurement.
{"formula": "ZrHSI", "space_group": "R3m", "property": "spin–orbit splittings at the band edges", "method": {"name": "r²SCAN with spin–orbit coupling", "program": "dft", "known_error": "In our tests on 11 semiconductors with no atom heavier than tellurium, r²SCAN's split-off energies were typically 5% under the measured ones (in Carrier and Wei, arXiv:cond-mat/0403409), while its gaps are usually too narrow, and its spin splittings have had only one test against measurement (Sakano et al., arXiv:1205.3005)."}, "notes": ["The bands, and so the gap, were made self-consistent with spin–orbit coupling, with no atom moved.", "Coordinates of k are in the reciprocal axes of the conventional cell.", "The remaining notes are on the crystal's structure and ground state.", "The gap in r²SCAN+rVV10 is typically 20 to 30% too narrow, by our tests."], "structure": {"cell": {"a": 3.646, "c": 20.593}, "sites": [["Zr", "3a", 0, 0, 0], ["H", "3a", 0, 0, 0.3416], ["S", "3a", 0, 0, 0.5928], ["I", "3a", 0, 0, 0.771]], "relaxed_in": "r²SCAN+rVV10", "starting_structure": "a calculated one from the Alexandria database"}, "values": {"r²SCAN_gap_without_the_coupling_eV": 2.09, "r²SCAN_gap_with_the_coupling_eV": 2.02, "valence_top_at": "near k = (0.04, 0.04, 1.49)", "conduction_bottom_at": "near k = (0.14, 0.14, 0)", "valence_spin_splitting_meV": 62, "conduction_spin_splitting_meV": 9}, "ground_state": {"method": "r²SCAN+rVV10", "program": "dft", "energy_above_hull_meV_per_atom": 0, "magnetic_order": "none"}, "notes_on_the_results": {"notes": ["Without the coupling, neither edge is a threefold level that lies clear of the other bands, so no split-off energy is given.", "Spins at the valence edge: the band's two branches lie 62 meV apart. The edge lies 0.129 Å⁻¹ from the zone-boundary point k = (0, 0, 1.5), where time reversal makes them meet, and 75 meV higher than the band there. That is more than the splitting, so the edge has been moved by something else, and no linear coefficient describes it. Close to that point the band's branches part by 2αk, with α of 0.48 eV Å across [0 0 1] and next to nothing along it, which doesn't count as the edge's.", "Spins at the conduction edge: the band's two branches lie 8.6 meV apart. The edge is a valley away from the k-points at which time reversal makes them meet, so it has no linear coefficient. Of such points the band comes nearest to the edge at the zone-boundary point k = (0, 0, 1.5), 265 meV higher, near which its branches part by 2αk, with α of 0.41 eV Å across [0 0 1] and next to nothing along it."]}, "run_times": {"this_property": ["r²SCAN single point, 2 runs (4 atoms): 7 s (196 k-points) and 7 s (500 k-points) on 4 vCPUs (Intel Xeon).", "r²SCAN single point with band energies, 3 runs (4 atoms, 196 k-points): from 7 s (bands at 34 k-points) to 10 s (bands at 96 k-points) on 4 vCPUs (Intel Xeon), summing to 24 s.", "r²SCAN+SOC single point with band energies (4 atoms, 196 k-points, with a search for the band edges over many further k-points): 10 s on 16 vCPUs (Intel Xeon).", "Together these used 5.2 vCPU-minutes."]}}